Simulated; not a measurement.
{"film": "amorphous In–Ga–Zn oxide (In:Ga:Zn = 1:3:2)", "defect": "one added H", "method": "Plane-wave PAW DFT in VASP 6.6.1, with the potentials In_d, Ga_d_GW, Zn, O and H, at 450 eV, in a periodic amorphous cell of about 72 metal atoms, made self-consistent at the one k-point (¼, ¼, ¼). Each run begins with a rough one in PBEsol, which in a charged cell gives a BRMIX warning, as it starts from neutral atoms. Every run is a single point at a structure that r²SCAN relaxed in our DFT code, in a cell that a learned potential had quenched. A defect's structure is a minimum from a search about one site. It needn't be the lowest there, nor its charge the stable one. The cell has one defect for about 100 O, and a uniform background cancels any charge. Its O are matched to the perfect film's by the least movement, which also names any vacant site, and a distance from the defect is from the nearest of that site and its H. r²SCAN and LAK are meta-GGAs, and HSE06 is a screened hybrid. A quadrupole coupling, as NMR sees it, is C_Q = eQV_zz/h, where V_zz is the largest principal value in size of the electric field gradient at the nucleus, with the atoms at rest and no spin. η is that tensor's asymmetry, from 0 to 1, and near 1 the sign of C_Q means little. Q is 2.85783 for ²H, −25.58 for ¹⁷O, 772 for ¹¹⁵In, 107 for ⁷¹Ga and 122 for ⁶⁷Zn, in mb (Pyykkö, Mol. Phys. 116, 1328, 2018), the last good to 8%. The cores are frozen, so their polarisation is left out. The atoms described are any H, any hydroxyl's O, the nearest metal to any H on metal and, where electrons are trapped, the nearby metal or pair of metals whose spheres gain most s electrons in r²SCAN. Beside an H, those must also match the metals that hold the electrons in our DFT code. If that leaves no O or no metal, the most changed one is added, which is that within 4 Å whose 1s level the defect moves most, up or down. In, Ga and Zn count as bonded to O within 2.65, 2.35 and 2.5 Å, and to H within 2.45, 2.2 and 2.25, and H to O within 1.3.", "film's_making": "The film is modelled by 8 cubic, periodic and stoichiometric cells of 168 atoms, with no surface and no hydrogen of their own. A learned potential cooled each from a melt, at 10 K/ps from 1,900 to 700 K, at no pressure. r²SCAN relaxed the cells to zero pressure, though a cube keeps a shear stress of about 1 GPa, and aged them: it put a vacancy (neutral, and +2) or a proton at each O, or a hydride beside each metal atom, relaxed, undid that and relaxed again, and kept any form that was over 0.04 eV lower with no O–O or metal–metal bond. A wider search can still find lower ones. A sputtered or ALD film isn't made so, and its structure may differ.", "known_errors": "Against PySCF's r²SCAN with all electrons in 11 small molecules, the gradients at In, Ga and Zn were on average 10 to 12% too small with the usual potentials, and 2 to 4% with semicore ones, which free the next s and p shells. With either they were about 4% too small at O, and 3% too large at H. In four cells of amorphous InGaZnO₄, semicore potentials raised In's by 10%, Ga's by 9% and Zn's by 4%. No value here is corrected for that. In five defects' cells with the usual potentials, a cutoff of 600 eV or four k-points moved an element's in r²SCAN by under 1% on average. No larger cell was tried, and no second code has repeated a film.", "lab_check": "Against seven measured couplings of Zn, Ga and O in crystalline oxides and hydroxides, r²SCAN's median miss was 20%, which misses our bar of 15%, LAK's 20% and HSE06's 18%. r²SCAN's were 20 to 26% too small at three Ga, 43% at the one Zn, and up to 17% too large at three O. With semicore potentials, which we tried afterwards, its median miss was 18%. We found none at In or H, or in a film.", "series": "Quadrupole couplings: added H atoms in amorphous In–Ga–Zn oxide (In:Ga:Zn = 1:3:2)", "cell": {"name": "cell 4, site 126", "atoms_with_no_defect": "In12 Ga36 Zn24 O96", "side_Å": 12.92, "film's_density_g/cm³": 5.48}, "charge": "−1", "hydrogen_is": "a hydroxyl", "atoms_within_4_Å_of_the_defect_or_described_below,_by_their_numbers_in_this_cell,_xyz_in_Å": "H 168: 0.00 0.00 0.00; O 128: 0.29 -0.73 -0.69; O 93: -0.41 0.83 1.09; Ga 37: 0.45 -2.30 0.30; Ga 16: 0.87 0.20 -2.20; O 144: 0.19 1.79 -1.79; In 11: -2.34 0.11 -1.04; In 10: 1.35 0.66 2.12; O 126: 0.92 -1.66 1.98; Ga 23: -1.99 0.60 2.23; Zn 71: -0.93 2.71 1.28; O 90: 3.05 0.33 0.91; O 150: -1.18 -3.08 -0.04; O 162: -3.02 -0.71 1.15; O 122: 2.72 0.11 -2.27; O 83: -2.80 2.04 1.23; O 106: -2.62 -1.69 -2.16; Zn 53: 3.60 1.13 -0.86; O 125: 0.45 -0.41 -3.89", "about_this_form": ["In r²SCAN this form's highest filled level lies over the conduction edge or within 0.3 eV of it, so in a larger cell the band may take its electrons.", "Its H is bonded as at charge +1, and metals nearby trap the two further electrons. Except in Ga-rich films with no In, such forms nearly always lie over their site's form at +1 in HSE06, even with the Fermi level at the conduction edge."], "nuclei": [{"nucleus": "²H of atom 168", "is": "a hydroxyl's H", "neighbours_(and_how_many_O_each_metal_has)": "nearest O at 1.046 and 1.43 Å; its O has Ga at 1.86 Å (4 O), Ga at 1.87 Å (4 O)", "C_Q_MHz": {"r²SCAN": 0.106, "LAK": 0.099, "HSE06": 0.105}, "η": {"r²SCAN": 0.12, "LAK": 0.13, "HSE06": 0.11}}, {"nucleus": "¹⁷O of atom 128", "is": "a hydroxyl's O", "neighbours_(and_how_many_O_each_metal_has)": "Ga at 1.86 Å (4 O), Ga at 1.87 Å (4 O); H at 1.046 Å", "from_the_defect_Å": 1.05, "in_the_perfect_film": "Ga at 1.81 Å (4 O), Ga at 1.81 Å (4 O), In at 2.18 Å (6 O)", "moved_from_there_Å": 0.09, "in_the_perfect_film_in_r²SCAN": {"C_Q_MHz": 5.37, "η": 0.61}, "C_Q_MHz": {"r²SCAN": 5.43, "LAK": 5.3, "HSE06": 5.64}, "η": {"r²SCAN": 0.08, "LAK": 0.21, "HSE06": 0.05}}, {"nucleus": "¹¹⁵In of atom 11", "is": "a metal with a share of the trapped electrons", "neighbours": "O at 2.14 and 2.43 Å; nearest metal Ga at 3.01 Å", "from_the_defect_Å": 2.57, "in_the_perfect_film": "O at 2.11, 2.15, 2.18, 2.28, 2.30 and 2.37 Å; nearest metal Ga at 2.99 Å", "moved_from_there_Å": 0.83, "s_electrons_gained_in_r²SCAN": 0.47, "in_the_perfect_film_in_r²SCAN": {"C_Q_MHz": -240, "η": 0.75}, "C_Q_MHz": {"r²SCAN": -350, "LAK": -352, "HSE06": -359}, "η": {"r²SCAN": 0.64, "LAK": 0.62, "HSE06": 0.61}}], "other_atoms_within_4_Å": {"columns": "the atom (and its neighbours), its distance from the defect in Å, C_Q in MHz in the perfect film in r²SCAN, the same here in r²SCAN, LAK and HSE06, and η here in r²SCAN", "rows": ["O 93 (InGaZn, was In2GaZn) 1.43 -2.34 -1.89 -1.76 -2.06 0.59", "Ga 37 (4 O) 2.37 16.2 17.9 17.8 18.4 0.34", "Ga 16 (4 O) 2.38 19.4 -15.5 -15.6 -16.3 0.76", "O 144 (Ga2, was InGa2) 2.54 5.14 -4.41 -4.08 -4.71 0.74", "In 10 (5 O) 2.60 -154 164 163 172 0.22", "O 126 (InGaZn2) 2.74 -2.62 -3.13 -2.99 -3.25 0.59", "Ga 23 (5 O, was 4 O) 3.05 26.8 21.6 21.8 22.5 0.85", "Zn 71 (4 O) 3.13 -29.1 -29.5 -29.5 -31.1 0.36", "O 90 (InGaZn) 3.20 4.96 4.96 4.66 5.13 0.28", "O 150 (Ga2Zn) 3.30 3.69 4.05 3.85 4.18 0.84", "O 162 (In2GaZn) 3.31 4.63 4.02 3.92 4.26 0.12", "O 122 (InGa2Zn) 3.54 -3.00 3.17 2.88 3.34 0.91", "O 83 (Ga2Zn, was InGaZn) 3.68 5.10 -5.65 -5.43 -5.83 0.98", "O 106 (In2Ga) 3.79 5.66 4.41 4.04 4.57 0.88", "Zn 53 (4 O) 3.87 -23.8 -23.0 -23.2 -23.8 0.47", "O 125 (InGa2) 3.94 5.61 5.82 5.49 6.00 0.53"]}, "run_times": ["r²SCAN ground state, with core levels and field gradients, in VASP, 2 runs (168 to 169 atoms): 427 to 820 s each on 16 vCPUs (AMD EPYC, Intel Xeon).", "LAK ground state, with core levels and field gradients, in VASP (169 atoms): 924 s on 16 vCPUs (AMD EPYC).", "HSE06 ground state, with core levels and field gradients, in VASP (169 atoms): 2,879 s on 16 vCPUs (Intel Xeon)."]}